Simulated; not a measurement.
{"formula": "CrPd5Au2", "space_group": "I4/mmm", "property": "magnetic ground state among collinear orders", "method": {"name": "r²SCAN", "program": "dft", "known_error": "On metals of V to Ni other than oxides and halides in our tests, it told rightly whether a magnet has a net moment or is an antiferromagnet in 82 of 96, made strong magnets' net moments 14% too large on average, and gave moments to 13 of 22 that have no magnetic order. Its competing phases and elements may have used any of our builds. Put on one zero, their energies agreed within 0.13 meV per atom in nine of ten, but about one magnetic run in fifty ended in another state."}, "notes": ["The moments are spins alone, and a site's is that within a sphere whose radius is about 0.4 of its atom's shortest bond.", "A label such as Pd1 counts that element's sites, in the structure's order.", "The values with spin–orbit coupling rest on a further run, with no atom moved and the spins started along c. All the others leave it out.", "The polarisation is averaged over about 0.1 eV.", "Moments that are too large can reverse the polarisation's sign, as they do in iron.", "r²SCAN puts the magnetic metals Cr, Fe and Co too low in energy beside many of their compounds, so one that has been made can seem unstable, most of all where that element is among its competing phases.", "In our tests r²SCAN made most magnetic metals' net moments too large, a few by over half. A weak moment can be several times too large, and even a large one may not be real."], "caution": "Some of these results are doubtful; see the notes after them.", "values": {"magnetic_order": "ferromagnetic", "kind_of_order_is_decided_in_this_method": true, "net_moment_μB_per_formula_unit": 4.07, "magnetisation_T": 0.38, "site_moments_μB": {"Cr": 3.63, "Pd1": 0.13, "Au": 0.04}, "spin_polarisation_at_fermi_level_percent": 39, "with_spin_orbit": {"sizes_of_spin_moments_μB": {"Cr": 3.63, "Pd": {"from": 0.02, "to": 0.17}}, "net_spin_moment_μB_per_formula_unit": 4.22}, "without_it_on_the_same_k_points": {"sizes_of_spin_moments_μB": {"Cr": 3.64, "Pd": {"from": 0.01, "to": 0.16}}, "net_spin_moment_μB_per_formula_unit": 4.2}, "list_of_orders": [{"order": "parallel spins", "energy_meV_per_magnetic_atom": 0}, {"order": "spins opposed in 1/4 of the Cr–Cr pairs at 5.58 Å and 1/4 at 5.63 Å", "energy_meV_per_magnetic_atom": 18.9}, {"order": "spins opposed in half of the Cr–Cr pairs at 5.58 Å and half at 5.63 Å", "energy_meV_per_magnetic_atom": 59}, {"order": "spins opposed in half of the Cr–Cr pairs at 5.58 Å and all at 5.63 Å", "energy_meV_per_magnetic_atom": 72}, {"order": "spins opposed in all of the Cr–Cr pairs at 5.58 Å and none at 5.63 Å", "energy_meV_per_magnetic_atom": 129}]}, "structure": {"cell": {"a": 5.631, "c": 7.829}, "sites": [["Cr", "2a", 0, 0, 0], ["Pd", "2b", 0, 0, 0.5], ["Pd", "8f", 0.25, 0.25, 0.25], ["Au", "4c", 0, 0.5, 0]], "relaxed_in": "r²SCAN", "starting_structure": "a calculated one from the Alexandria database"}, "ground_state": {"method": "r²SCAN", "program": "dft", "energy_above_hull_meV_per_atom": 11}, "notes_on_the_results": {"notes": ["By their coarse meshes of k-points, the list's energies can be several meV off.", "This is the lowest state found from five collinear starts. The list's distances and energies, per Cr, are from rougher runs with fewer k-points, on the structure relaxed from parallel spins. With the two compared states relaxed and with the full k-points, the best other state lies 18.7 meV per Cr higher. The best other state turns over less often than the simplest orders do, as with two layers up and two down, or unevenly, as with one spin in four. Against parallel spins, the lowest of the simplest lies at +57 meV per Cr with the full k-points."]}}